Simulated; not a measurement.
{"formula": "KLiCeS3", "space_group": "P2_1/m", "property": "refractive index and optical absorption", "method": {"name": "r²SCAN+rVV10 by independent particles, moved to HSE06's gap, without excitons, local fields, phonons or spin–orbit coupling", "program": "dft", "known_error": "In our tests on 54 crystals with direct gaps over 1.2 eV, it missed the refractive index measured below the gap by 3% on average, while Abbe numbers were about a quarter too high, and absorption near the edge was often only half the measured."}, "notes": ["r²SCAN+rVV10 misplaces the f levels of Ce, so the transitions from or to them are unreliable.", "The onsets share the error of HSE06's gap. In our three tests on gaps that end in an empty f level, HSE06 without spin–orbit coupling lay 0 to 1.1 eV above the measured optical gap.", "Coordinates of k are in the reciprocal axes of the conventional cell.", "The remaining notes are on the crystal's structure and ground state.", "r²SCAN leaves the 4f electron of trivalent Ce at the Fermi level, which can make an insulator a metal. A partly filled 4f shell has several states in r²SCAN, and a calculation can end in one that is up to 0.1 eV per atom above the lowest.", "The gap in r²SCAN+rVV10 is typically 20 to 30% too narrow, by our tests."], "caution": "Some of these results are doubtful; see the notes after them.", "structure": {"cell": {"a": 8.592, "b": 4.12, "c": 8.917, "beta": 104.28}, "sites": [["K", "2e", 0.2003, 0.25, 0.2479], ["Li", "2e", 0.08, 0.25, 0.591], ["Ce", "2e", 0.6788, 0.25, 0.1609], ["S", "2e", 0.1246, 0.25, 0.868], ["S", "2e", 0.5398, 0.25, 0.8433], ["S", "2e", 0.7985, 0.25, 0.4626]], "relaxed_in": "r²SCAN+rVV10", "starting_structure": "a calculated one from the Alexandria database"}, "values": {"refractive_index_at_long_wavelengths": 2.25, "electronic_permittivity": 5.05, "refractive_index_at_589_nm": 2.49, "refractive_index_at_589_nm_by_polarisation": {"at 30° from a": 2.22, "along b": 2.61, "at 44° from c": 2.63}, "birefringence_at_long_wavelengths": 0.26, "birefringence_at_589_nm": 0.415, "abbe_number": null, "onset_of_direct_absorption_at_1_per_μm_eV": 2.49, "onset_above_band_gap_eV": 0.24, "onset_of_direct_absorption_at_10_per_μm_eV": 2.66, "direct_absorption_at_589_nm_per_μm": 0, "efficiency_of_an_ideal_solar_cell_0.5_μm_thick_by_direct_absorption_percent": 11.8}, "ground_state": {"method": "r²SCAN+rVV10", "program": "dft", "energy_above_hull_meV_per_atom": 40, "magnetic_order": "none"}, "notes_on_the_results": {"notes": ["Every transition is moved up by 1.06 eV, which makes the least direct gap 2.38 eV, as in HSE06. The band gap in HSE06 is 2.24 eV, and without phonons nothing is absorbed between the two.", "The transition across r²SCAN+rVV10's least direct gap, at a point near k = (0.55, 0.09, −0.24), is forbidden or nearly so: its Kane energy 2|p|²/m is under 0.01 eV. No transition at that point up to 3.0 eV higher has a mean Kane energy of 1 eV.", "Some polarisation reaches 1 per μm at 2.48 eV, and at 2.62 eV all of them do, a spread of 0.14 eV. The first polarisation lies along b and the last at 24° from a, 90° apart.", "Up to 9 eV, the mean ε₂, smoothed by 0.1 eV, has peaks of 4.4 at 3.2 eV, 4.1 at 5.4 eV and 5.9 at 8.6 eV.", "The mean index rises by 0.4988 from 656 to 486 nm, for an Abbe number of 3.0, which doesn't count, since the crystal absorbs at or near those wavelengths.", "Sunlight (AM1.5G) offers 9.9 mA/cm² above the band gap of 2.24 eV, of which a film 500 nm thick on a mirror, with no reflection at its front, absorbs 6.6 by direct transitions. With only the radiative loss of a perfect absorber with that gap, a film's efficiency would be 11.8%.", "Spin–orbit coupling, which is left out, narrows the band gap by 0.09 eV, and may move the onsets by as much.", "The remaining notes are on the crystal's structure and ground state.", "Its Ce comes out tetravalent, with no moment, which is doubtful in a compound without N, O, F or Cl: in our tests Ce was trivalent in all 30 such compounds that had a gap and a measured structure, though most of their formulas ask for that. So the real crystal, if it exists, may have moments on Ce, and then a narrower gap or none, whatever the method's usual error."]}, "run_times": {"this_property": ["HSE06 single point with band energies (12 atoms, 48 k-points, bands at 5 k-points): 2.4 min on 16 vCPUs (AMD EPYC).", "r²SCAN+rVV10 single point with independent-particle optics (12 atoms, 60 k-points, 30-point k-mesh for the optics, 122 bands, k·p interpolation between the k-points): 81 s on 4 vCPUs (Intel Xeon).", "r²SCAN+rVV10 single point with independent-particle optics (12 atoms, 60 k-points, 1 k-point for the optics, 43 empty bands): 20 s on 4 vCPUs (AMD EPYC).", "Together these used 45 vCPU-minutes."]}}